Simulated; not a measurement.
{"formula": "VPt3", "space_group": "I4/mmm", "property": "the formation energy and the cohesive energy", "method": {"name": "the RPA on formation and cohesion, starting from the crystal as relaxed in r²SCAN", "program": "VASP 6.6.1", "as_run": ["VASP calculated the energy by the RPA, with exact exchange, on r²SCAN's orbitals, for the structure that r²SCAN relaxed, and moved no atom."], "by_quantity": ["formation energy: RPA"], "in_general": "Exact exchange plus correlation in the random-phase approximation (RPA), on r²SCAN's orbitals, for the relaxed crystal, its elements and most free atoms, without vibrations. It takes metals and magnets. In our tests it missed 41 measured formation enthalpies by 0.05 eV per atom on average, and r²SCAN by 0.07. Twelve light insulators' cohesive energies were 0.1 to 0.4 eV per atom below the measurements in Goldzak et al. (2022). VASP gives the exchange and correlation energies. In a second check, our DFT code repeats them for the crystal and most elements, but no free atom. Our own scripts combine and extrapolate runs with several cutoffs, k-meshes, boxes and frozen cores.", "caveats": ["In our two tests on magnetic alloys the RPA was no surer than r²SCAN: both came within 0.02 eV per atom of CoPt's measured formation enthalpy, and bound FePt about 0.1 too strongly.", "The error is judged from the changes with the k-mesh and from tests against a second program. It leaves out the RPA's own error.", "The RPA's orbitals, r²SCAN's and not PBEsol's, were chosen here partly because they matched measured energies and volumes slightly better, in tests that may have included this crystal."]}, "notes": ["VASP calculated the energy by the RPA, with exact exchange, on r²SCAN's orbitals, for the structure that r²SCAN relaxed, and moved no atom.", "In our two tests on magnetic alloys the RPA was no surer than r²SCAN: both came within 0.02 eV per atom of CoPt's measured formation enthalpy, and bound FePt about 0.1 too strongly.", "The error is judged from the changes with the k-mesh and from tests against a second program. It leaves out the RPA's own error. The calculations went as far as 48 k-points for VPt₃."], "values": {"formation_energy_by_the_RPA_in_eV_per_atom": -0.5, "cohesive_energy_by_the_RPA_in_eV_per_atom": null}, "structure": {"cell": {"a": 3.861, "c": 7.91}, "sites": [["V", "2a", 0, 0, 0], ["Pt", "2b", 0, 0, 0.5], ["Pt", "4d", 0, 0.5, 0.25]], "relaxed_in": "r²SCAN", "starting_structure": "a measured one from the Crystallography Open Database"}, "notes_on_the_results": {"notes": ["Formation energy by the RPA: −0.50 ± 0.04 eV per atom, from bcc V (space group Im-3m) and fcc Pt (space group Fm-3m), whose energies were found beforehand. Solid V and Pt are as r²SCAN+rVV10 relaxed them.", "r²SCAN itself gives a formation energy of −0.519 eV per atom.", "There is no cohesive energy by the RPA, since this set-up has no energy for a free atom of V. r²SCAN itself gives a cohesive energy of 5.95 eV per atom.", "VPt₃ was run with spin, in the magnetic order that it was relaxed in, and r²SCAN's orbitals give it up to 1.3 μB on an atom."], "on_the_method": {"uncertainty_of_the_calculation": {"formation energy": "0.04 eV per atom"}}}, "run_times": {"this_calculation": ["Choice of k-meshes: 1 s on 4 vCPUs (Intel Xeon).", "VASP, r²SCAN ground state, 2 runs (8 atoms, spin-polarised): 45 s (2×2×2 k-mesh) and 33 min (12×12×12 k-mesh) on 16 vCPUs.", "VASP, RPA@r²SCAN total energy with its ground state (8 atoms, 2×2×2 k-mesh, 460 eV cutoff, all bands, 307 eV response cutoff, spin-polarised): 74 min on 32 vCPUs (AMD EPYC).", "VASP, RPA@r²SCAN total energy at reduced cutoffs with its ground state (8 atoms, 2×2×2 k-mesh, 380 eV cutoff, bands to 220 eV, 150 eV response cutoff, spin-polarised): 10 min on 16 vCPUs (AMD EPYC).", "VASP, RPA@r²SCAN total energy at reduced cutoffs with its ground state, 2 runs (8 atoms, 380 eV cutoff, bands to 220 eV, 150 eV response cutoff, spin-polarised): 25 min (3×3×3 k-mesh) and 41 min (48 k-points) on 32 vCPUs (AMD EPYC).", "Together these used 87 vCPU-hours."]}}